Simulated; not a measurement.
{"title": "Co-reactant's ligand exchange, on amorphous SiO₂ with 4.1 OH per nm²: first Hf(NEtMe)₄ binds at O–H and loses NEtMe as HNEtMe; then the grafted group loses NEtMe as HNEtMe to another O–H; and in this step H₂O replaces the grafted group's NEtMe with OH, releasing HNEtMe", "sort": "co-reactant's ligand exchange", "process": "Steps of this sort occur in a co-reactant's half-cycle of atomic layer deposition. These molecules and this surface are one of many combinations that were calculated for comparison, and need not be a working process.", "equation": "(O)₂Hf(NEtMe)₂* + H₂O → (O)₂Hf(NEtMe)(OH)* + HNEtMe", "notation": "A star marks what is bound to the surface. The atoms before a grafted atom count the surface's hydrogens that its ligands have taken, and it may be bonded to more. NEtMe is ethylmethylamido.", "surface": "amorphous SiO₂ with 4.1 OH per nm², carrying the product of O–H* + Hf(NEtMe)₄ → O–Hf(NEtMe)₃* + HNEtMe, and then of O–H* + O–Hf(NEtMe)₃* → (O)₂Hf(NEtMe)₂* + HNEtMe. As first prepared, its Hf atom was bonded to two O of the face's own", "molecules": ["Hf(NEtMe)₄, tetrakis(ethylmethylamido)hafnium (TEMAH)", "H₂O, water", "HNEtMe, ethylmethylamine"], "series": [{"series": "on several surfaces: first Hf(NEtMe)₄ binds at X–H and loses NEtMe as HNEtMe; then the grafted group loses NEtMe as HNEtMe to another X–H; and in this step H₂O replaces the grafted group's NEtMe with OH, releasing HNEtMe", "what_changes": "the surface", "here": "amorphous SiO₂ with 4.1 OH per nm²"}, {"series": "on amorphous SiO₂ with 4.1 OH per nm²: first HfL₄ binds at O–H and loses L as HL; then the grafted group loses L as HL to another O–H; and in this step H₂O replaces the grafted group's L with OH, releasing HL", "what_changes": "the ligand L", "here": "NEtMe"}], "method": {"slab": "The slab was cut from a glass that the learned potential PET-MAD-S 1.6 quenched from the melt, and that r²SCAN+rVV10 relaxed to zero stress. Its lower part is held, and the cut bonds there are capped with H or OH. That potential chose which silanols to condense, and annealed the top, and r²SCAN+rVV10 then chose among several forms. This is one patch of 1.5 nm² of one glass, whose sites differ from each other and from other patches'. It has strained small rings, and hollows about 5 Å deep. The first exchange was kept to silanols with another Si's within 3.2 Å, so that a second is in reach. For this record DFT relaxed all but the 34 held atoms of the slab's 124 (HfSi₂₉C₆H₂₆N₂O₆₀), in a periodic cell of 12.05 by 12.04 Å at 91° (1.45 nm²) that is 27.5 Å high.", "dft": "Plane-wave PAW DFT in our DFT code, with a cutoff of 540 eV (around which the plane waves fade out), the Γ point alone, Gaussian smearing of 0.01 eV and a dipole correction. Each gas is one molecule in a box, at the same cutoff. Structures were converged on r²SCAN+rVV10's own forces, to 0.03 eV/Å unless a doubt says otherwise, by our optimiser, in which a learned potential only chooses the next point. Each energy is then a single point with a search for lower electronic states, magnetic ones included. The values in HSE06-D3(BJ), rev-vdW-DF2, RPBE and ωB97M-V are such single points on r²SCAN+rVV10's structures, and not those methods' own minima or saddles. RPBE has no dispersion term, so can put a state that dispersion binds, as it does a large adsorbed molecule, far too high.", "search": "Paths were searched with the potential PET-MAD (PET-MAD-S 1.6, learned from r²SCAN without spin), with D3(BJ) added. From 2 choices of reacting atoms it relaxed 269 poses with the bonds half made, tried to climb from 33 of them to saddles, and drove the bonds from 20 other starts, and found 43 paths, repeats included. A second learned potential made 162 further searches for saddles and relaxed 200 poses of the adsorbed gas. The path that is given began as the second potential's proposal. 8 of the lowest paths were then tried in DFT. The record gives one that runs downhill from the gas if there is one, and otherwise the lowest, preferring those without side reactions. Each saddle has a negative curvature in DFT, and was followed down on both sides. A lower path, or another reaction altogether, may exist. Any barrier between the gas and the path's start wasn't searched for in DFT.", "zero_point_terms": "They are harmonic, from the vibrations of 19 atoms at and around the reacting bonds, with all the others held. Each is for r²SCAN+rVV10's own states, and needn't suit a method whose value is between others.", "warnings": "The optimiser's points go through the program's interface for dynamics, which can warn of a trajectory's energy whenever the search jumps to an unrelated structure. A real change of electronic state at a given structure shows against its single point, and is then listed as a doubt."}, "known_errors": ["This sort of step missed our check against measurements. Against 4 measured apparent activation energies, of silanes with silica's OH and of water with Al–CH₃, with zero-point terms added, r²SCAN+rVV10 was off by 0.27 eV on average (31% of their mean size), and too low in 2. On the same structures the error was 0.26 eV (30%) in HSE06-D3(BJ), 0.28 eV (33%) in rev-vdW-DF2, 0.48 eV (56%) in RPBE. Of 5 differences over 0.3 eV between those cases, r²SCAN+rVV10 had the right sign in 3, and was off by 0.45 eV (55%) on average. One reference was measured in supercritical CO₂, and one is our slope through two measured rates. No barrier of a metal precursor, or on a nitride, was checked. As a rough test of energies, one molecule's ligand exchanges in r²SCAN+rVV10 released this share of a whole cycle's measured heat, which includes the film's condensation: 72% for Al₂O₃.", "In 97 random steps of this kind, searched with one potential, a second search with twice the tries found a path more than 0.1 eV lower, or one with no barrier, in 16, where barriers averaged 0.9 eV. Three slower ones hadn't ended, and neither search can find a mechanism that wasn't among its routes.", "On our structures, mostly of non-metals, VASP's single points repeated 133 of r²SCAN+rVV10's barriers to 0.008 eV on average (1% of their mean size), and 159 reaction energies to 0.012 eV (1%). A finer k-mesh moved such values by under 0.01 eV on average (under 1%), and by 0.17 eV at most.", "Energies are electronic ones, extrapolated to no smearing, with no zero-point, thermal or entropy terms and no spin–orbit coupling. They hold for this slab and coverage, and the slab's size wasn't varied for this case."], "reacting_bonds": {"site_and_mechanism": "at the grafted Hf, with the molecule's hydrogen going straight to the NEtMe", "bonds_to_form": ["H126–N115", "Hf100–O125"], "bonds_to_break": ["O125–H126"], "bonds_free_to_break_or_stay": ["Hf100–N115"]}, "outcome": "One saddle was found on the path. The path's largest rise is from the path's end to the products apart.", "values": [{"quantity": "barrier", "definition": "The energy of the saddle less that of the adsorbed complex. The path itself starts 0.15 eV above the latter, and no barrier between those two was calculated.", "eV": {"r²SCAN+rVV10": 0.22, "HSE06-D3(BJ)": 0.21, "rev-vdW-DF2": 0.18, "RPBE": 0.2, "ωB97M-V": 0.34}, "agreement": "The slab's 4 methods with dispersion span 0.16 eV, or 73% of r²SCAN+rVV10's value.", "zero_point_term_to_add_eV": {"r²SCAN+rVV10": -0.1}}, {"quantity": "saddle's energy from the gas", "definition": "The energy of the saddle less that of the reactants apart. It's negative where the saddle lies below the gas's level.", "eV": {"r²SCAN+rVV10": -0.69, "HSE06-D3(BJ)": -0.55, "rev-vdW-DF2": -0.56, "RPBE": 0.01, "ωB97M-V": -0.54}, "agreement": "The slab's 4 methods with dispersion agree on the sign, and span 0.15 eV, or 22% of r²SCAN+rVV10's value.", "zero_point_term_to_add_eV": {"r²SCAN+rVV10": 0.02}}, {"quantity": "reverse barrier", "definition": "The energy of the saddle less that of the path's end.", "eV": {"r²SCAN+rVV10": 0.77, "HSE06-D3(BJ)": 0.74, "rev-vdW-DF2": 0.7, "RPBE": 0.61, "ωB97M-V": 0.89}, "agreement": "The slab's 4 methods with dispersion span 0.19 eV, or 25% of r²SCAN+rVV10's value.", "zero_point_term_to_add_eV": {"r²SCAN+rVV10": -0.16}}, {"quantity": "largest rise", "definition": "Each method's own largest rise from one state to a later one, between the reactants and the products, among the states that it calculated. In r²SCAN+rVV10 it's from the path's end to the products apart.", "eV": {"r²SCAN+rVV10": 1.17, "HSE06-D3(BJ)": 1.11, "rev-vdW-DF2": 1.01, "RPBE": 0.2, "ωB97M-V": 1.23}, "agreement": "The slab's 4 methods with dispersion span 0.22 eV, or 19% of r²SCAN+rVV10's value.", "zero_point_term_to_add_eV": {"r²SCAN+rVV10": -0.1}}, {"quantity": "adsorption energy", "definition": "The energy of the adsorbed complex less that of the reactants apart. It's negative where the gas binds, before it reacts. Only places near the reacting sites were searched.", "eV": {"r²SCAN+rVV10": -0.91, "HSE06-D3(BJ)": -0.76, "rev-vdW-DF2": -0.74, "RPBE": -0.18, "ωB97M-V": -0.87}, "agreement": "The slab's 4 methods with dispersion agree on the sign, and span 0.17 eV, or 19% of r²SCAN+rVV10's value. RPBE, without dispersion, has the same sign as r²SCAN+rVV10.", "zero_point_term_to_add_eV": {"r²SCAN+rVV10": 0.12}}, {"quantity": "reaction energy", "definition": "The energy of the products apart less that of the reactants apart. It's negative where the step releases energy. The surface after was relaxed from this path's end, and may not be in its lowest form.", "eV": {"r²SCAN+rVV10": -0.3, "HSE06-D3(BJ)": -0.18, "rev-vdW-DF2": -0.24, "RPBE": -0.84, "ωB97M-V": -0.2}, "agreement": "The slab's 4 methods with dispersion agree on the sign, and span 0.12 eV, or 40% of r²SCAN+rVV10's value. RPBE, without dispersion, has the same sign as r²SCAN+rVV10.", "zero_point_term_to_add_eV": {"r²SCAN+rVV10": 0.08}}, {"quantity": "reaction energy to the lowest product found", "definition": "The same equation's energy, to the lowest product of a separate search over sites and conformers, which a learned potential proposed and DFT relaxed. No path to that product was calculated. This case's series take this value. Its route or site, before it relaxed: at the grafted Hf, with the molecule's hydrogen going straight to the NEtMe. In it Hf100 is bonded to O125, O99, N103 and O92; O125 is bonded to H127 and Hf100. It's the lower of the two in r²SCAN+rVV10, but in RPBE the product of the plain reaction energy lies lower.", "eV": {"r²SCAN+rVV10": -0.41, "HSE06-D3(BJ)": -0.41, "rev-vdW-DF2": -0.42, "RPBE": -0.79, "ωB97M-V": -0.4}, "agreement": "The slab's 4 methods with dispersion agree on the sign, and span 0.02 eV, or 5% of r²SCAN+rVV10's value. RPBE, without dispersion, has the same sign as r²SCAN+rVV10."}, {"quantity": "reaction energy before anything leaves", "definition": "The energy of the path's end less that of the reactants apart.", "eV": {"r²SCAN+rVV10": -1.46, "HSE06-D3(BJ)": -1.29, "rev-vdW-DF2": -1.26, "RPBE": -0.6, "ωB97M-V": -1.43}, "agreement": "The slab's 4 methods with dispersion agree on the sign, and span 0.20 eV, or 14% of r²SCAN+rVV10's value. RPBE, without dispersion, has the same sign as r²SCAN+rVV10.", "zero_point_term_to_add_eV": {"r²SCAN+rVV10": 0.18}}, {"quantity": "desorption energy of what leaves", "definition": "The energy of the products apart less that of the path's end. It includes the surface's relaxation afterwards, and no barrier to it was searched for.", "eV": {"r²SCAN+rVV10": 1.17, "HSE06-D3(BJ)": 1.11, "rev-vdW-DF2": 1.01, "RPBE": -0.25, "ωB97M-V": 1.23}, "agreement": "The slab's 4 methods with dispersion agree on the sign, and span 0.22 eV, or 19% of r²SCAN+rVV10's value. RPBE, without dispersion, has the opposite sign to r²SCAN+rVV10.", "zero_point_term_to_add_eV": {"r²SCAN+rVV10": -0.1}}], "rate_constants": {"about": "log₁₀ of rates in s⁻¹ over one saddle at one site, by harmonic transition-state theory. Each takes its method's energies, and r²SCAN+rVV10's quantum vibrations of the atoms that the zero-point terms cover, with those under 50 cm⁻¹ raised to that. The spread is that of the methods with dispersion. It isn't the whole error, since tunnelling, other paths, anharmonic motion and the other atoms' entropy are left out. None is given where a barrier is too low for the theory, or from a molecule that the method binds by under 3kT. They haven't been checked against measurements, and aren't rates of growth or etching.", "tables": [{"of": "From the adsorbed complex over the saddle. The molecule can desorb instead, so this doesn't rank gases by how readily they react. The products lie above this saddle, so the whole step can be far slower.", "rates": [{"celsius": 100, "log10_per_second": {"r²SCAN+rVV10": 10.8, "HSE06-D3(BJ)": 10.9, "rev-vdW-DF2": 11.3, "RPBE": null, "ωB97M-V": 9.2}, "spread_in_decades": 2.1}, {"celsius": 200, "log10_per_second": {"r²SCAN+rVV10": 11.2, "HSE06-D3(BJ)": 11.2, "rev-vdW-DF2": 11.5, "RPBE": null, "ωB97M-V": 9.8}, "spread_in_decades": 1.7}, {"celsius": 300, "log10_per_second": {"r²SCAN+rVV10": 11.4, "HSE06-D3(BJ)": 11.4, "rev-vdW-DF2": 11.7, "RPBE": null, "ωB97M-V": 10.3}, "spread_in_decades": 1.4}, {"celsius": 400, "log10_per_second": {"r²SCAN+rVV10": 11.5, "HSE06-D3(BJ)": 11.6, "rev-vdW-DF2": 11.8, "RPBE": null, "ωB97M-V": 10.6}, "spread_in_decades": 1.2}]}, {"of": "Backwards from the path's end over the saddle. The molecule can desorb instead, so this doesn't rank gases by how readily they react.", "rates": [{"celsius": 100, "log10_per_second": {"r²SCAN+rVV10": 4.5, "HSE06-D3(BJ)": 5.0, "rev-vdW-DF2": 5.6, "RPBE": null, "ωB97M-V": 2.9}, "spread_in_decades": 2.7}, {"celsius": 200, "log10_per_second": {"r²SCAN+rVV10": 6.3, "HSE06-D3(BJ)": 6.7, "rev-vdW-DF2": 7.1, "RPBE": null, "ωB97M-V": 5.1}, "spread_in_decades": 2.0}, {"celsius": 300, "log10_per_second": {"r²SCAN+rVV10": 7.5, "HSE06-D3(BJ)": 7.8, "rev-vdW-DF2": 8.2, "RPBE": null, "ωB97M-V": 6.5}, "spread_in_decades": 1.7}, {"celsius": 400, "log10_per_second": {"r²SCAN+rVV10": 8.3, "HSE06-D3(BJ)": 8.6, "rev-vdW-DF2": 8.9, "RPBE": null, "ωB97M-V": 7.5}, "spread_in_decades": 1.4}]}]}, "notes": ["The search met a form of the surface 0.07 eV below the one that it began from, and energies count from the lower. A state that doesn't share that form may be too high by about as much."], "states": {"about": "All of these are r²SCAN+rVV10's, unless a key names another method. An atom's number is its place in the cell, and a bonded neighbour is any atom within about 1.3 times the sum of the covalent radii, which at a saddle can be a mere contact. Energies count from the surface before the step, with any arriving gas far away. An imaginary wavenumber is from DFT's curvature along a direction that the optimiser's model gave, so its size is a lower limit. Stiff vibrations are the harmonic ones above 1300 cm⁻¹, of the atoms around the reacting bonds alone. A slab's gap and edges are those of the whole thin slab at its k-points, surface states and underside included, so they aren't the material's own. Where a molecule has no bound empty level, its LUMO is a state of its box. The dipole is the whole cell's, and is positive where its positive end is on top.", "in_order": [{"state": "the surface before the step", "is": "a minimum", "lengths_Å": {"Hf100–N115": 2.02}, "bonded_neighbours_Å": {"Hf100": "O99 1.98, O92 2.02, N103 1.99, N115 2.02", "N115": "C116 1.45, C114 1.46, Hf100 2.02"}, "bader_charges_e": {"Hf100": 2.53, "N115": -1.27}, "gap_eV": {"r²SCAN+rVV10": 3.66, "HSE06-D3(BJ)": 4.52}, "band_edges_from_the_vacuum_eV": {"r²SCAN+rVV10": {"highest_filled": -5.17, "lowest_empty": -1.51}, "HSE06-D3(BJ)": {"highest_filled": -5.8, "lowest_empty": -1.29}}, "dipole_e_Å": -0.13}, {"state": "the arriving gas", "is": "a molecule of H₂O", "lengths_Å": {"O125–H126": 0.96}, "stiff_vibrations_per_cm": [1642, 3811, 3913], "bonded_neighbours_Å": {"O125": "H126 0.96, H127 0.96", "H126": "O125 0.96"}, "bader_charges_e": {"O125": -1.13, "H126": 0.57}, "homo_lumo_gap_eV": {"r²SCAN+rVV10": 7.22, "HSE06-D3(BJ)": 7.97}}, {"state": "the adsorbed complex", "is": "a minimum off the path, the lowest that was found with the gas whole, which may lie at another site", "energy_eV": -0.91, "lengths_Å": {"O125–H126": 0.98, "O125–Hf100": 2.32, "H126–O97": 1.79}, "bonded_neighbours_Å": {"O97": "H98 0.98, Si74 1.62", "Hf100": "O92 2.02, O99 2.03, O125 2.32, N115 2.03, N103 2.04", "O125": "H127 0.97, H126 0.98, Hf100 2.32", "H126": "O125 0.98"}, "bader_charges_e": {"O97": -1.48, "Hf100": 2.59, "O125": -1.27, "H126": 0.64, "sum over the atoms from the gas": -0.01}, "gap_eV": {"r²SCAN+rVV10": 2.88, "HSE06-D3(BJ)": 3.69}, "dipole_e_Å": -0.27}, {"state": "the path's start", "is": "a minimum", "energy_eV": -0.76, "lengths_Å": {"H126–N115": 2.07, "Hf100–O125": 2.43, "O125–H126": 0.98, "Hf100–N115": 2.07}}, {"state": "the saddle", "is": "a saddle", "energy_eV": -0.69, "lengths_Å": {"H126–N115": 1.44, "Hf100–O125": 2.36, "O125–H126": 1.13, "Hf100–N115": 2.15}, "angles_deg": {"O125–H126–N115": 144, "Hf100–N115–H126": 76, "H126–O125–Hf100": 73, "N115–Hf100–O125": 65}, "imaginary_wavenumber_per_cm": 596, "bonded_neighbours_Å": {"Hf100": "O99 1.98, O92 2.00, O125 2.36, N103 2.01, N115 2.15, H126 2.29", "N115": "C114 1.46, C116 1.46, Hf100 2.15", "O125": "H127 0.97, H126 1.13, Hf100 2.36", "H126": "O125 1.13, Hf100 2.29"}, "bader_charges_e": {"Hf100": 2.58, "N115": -1.25, "O125": -1.28, "H126": 0.58}, "gap_eV": {"r²SCAN+rVV10": 3.87, "HSE06-D3(BJ)": 4.7}, "dipole_e_Å": -0.07}, {"state": "the path's end", "is": "a minimum", "energy_eV": -1.46, "lengths_Å": {"H126–N115": 1.02, "Hf100–O125": 2.08, "O125–H126": 2.27, "Hf100–N115": 2.29}, "bonded_neighbours_Å": {"Hf100": "O99 1.97, O92 2.01, O125 2.08, N103 2.06, N115 2.29", "N115": "H126 1.02, C116 1.48, C114 1.48, Hf100 2.29", "O125": "H127 0.96, Hf100 2.08", "H126": "N115 1.02"}, "bader_charges_e": {"Hf100": 2.63, "N115": -1.13, "O125": -1.31, "H126": 0.41}, "gap_eV": {"r²SCAN+rVV10": 3.78, "HSE06-D3(BJ)": 4.58}, "dipole_e_Å": 0.43}, {"state": "the surface after the step", "is": "a minimum", "lengths_Å": {"Hf100–O125": 1.94}, "stiff_vibrations_per_cm": [3702], "bonded_neighbours_Å": {"Hf100": "O125 1.94, O92 1.98, O99 1.99, N103 1.99", "O125": "H127 0.97, Hf100 1.94"}, "bader_charges_e": {"Hf100": 2.6, "O125": -1.27}, "gap_eV": {"r²SCAN+rVV10": 4.01, "HSE06-D3(BJ)": 4.88}, "band_edges_from_the_vacuum_eV": {"r²SCAN+rVV10": {"highest_filled": -5.72, "lowest_empty": -1.71}, "HSE06-D3(BJ)": {"highest_filled": -6.38, "lowest_empty": -1.5}}, "dipole_e_Å": -0.25}, {"state": "the leaving gas", "is": "a molecule of C₃H₉N", "lengths_Å": {"H126–N115": 1.01}, "bonded_neighbours_Å": {"N115": "H126 1.01, C116 1.45, C114 1.45", "H126": "N115 1.01"}, "bader_charges_e": {"N115": -1.03, "H126": 0.33}, "homo_lumo_gap_eV": {"r²SCAN+rVV10": 5.15, "HSE06-D3(BJ)": 5.6}}]}, "structures": {"about": "Positions in Å of the reacting groups and the atoms that hold them, with the vacuum along +z. The slab is periodic in its plane, so two bonded atoms may be printed a cell apart. The minima and saddles are r²SCAN+rVV10's.", "the path's start": "O92 11.19 1.36 15.81; O99 11.38 5.01 15.68; Hf100 11.80 3.18 16.40; N103 13.75 3.05 15.89; C113 12.44 0.95 18.88; C114 12.68 2.39 19.29; N115 11.94 3.33 18.46; C116 12.05 4.69 18.99; H117 12.75 0.76 17.85; H118 11.38 0.69 18.96; H119 13.01 0.27 19.52; H120 12.37 2.52 20.34; H121 13.76 2.61 19.26; H122 13.10 5.03 19.04; H123 11.65 4.75 20.01; H124 11.50 5.40 18.37; O125 9.54 3.42 17.25; H126 9.90 3.21 18.13; H127 8.71 2.91 17.08", "the saddle": "O92 11.16 1.36 15.79; O99 11.45 4.99 15.58; Hf100 11.78 3.18 16.33; N103 13.75 2.99 15.96; C113 11.86 1.05 19.01; C114 12.30 2.46 19.38; N115 11.78 3.46 18.46; C116 12.21 4.80 18.87; H117 12.25 0.74 18.04; H118 10.77 0.98 18.98; H119 12.22 0.33 19.75; H120 11.95 2.70 20.40; H121 13.40 2.51 19.41; H122 13.31 4.91 18.83; H123 11.89 5.02 19.89; H124 11.78 5.56 18.21; O125 9.65 3.54 17.26; H126 10.38 3.47 18.12; H127 8.92 2.91 17.29", "the path's end": "O92 11.17 1.32 15.79; O99 11.53 5.01 15.53; Hf100 11.66 3.20 16.32; N103 13.67 2.88 16.00; C113 12.10 1.39 19.16; C114 12.74 2.75 19.32; N115 12.04 3.77 18.51; C116 12.67 5.10 18.66; H117 12.16 1.03 18.13; H118 11.04 1.41 19.44; H119 12.60 0.66 19.79; H120 12.74 3.06 20.37; H121 13.78 2.73 18.97; H122 13.68 5.07 18.26; H123 12.71 5.39 19.71; H124 12.09 5.84 18.10; O125 9.73 3.48 17.03; H126 11.07 3.83 18.82; H127 8.99 2.87 17.11"}, "run_times": ["search for the lowest product with the learned potential PET-MAD and D3(BJ), 3 runs (127 to 150 atoms): 320 to 1,157 s each on 16 vCPUs (AMD EPYC, Intel Xeon).", "first guesses at the step's saddles with the learned potential PET-MAD and D3(BJ), 3 runs (127 to 150 atoms): 594 to 732 s each on 16 vCPUs (AMD EPYC, Intel Xeon).", "relaxations with a learned potential, and not DFT, 4 runs (114 to 137 atoms): 15 to 62 s each on one shared H100.", "checks of the proposed structures with the learned potential PET-MAD and D3(BJ), 4 runs (127 to 150 atoms): 86 to 792 s each on 8 vCPUs (AMD EPYC).", "r²SCAN+rVV10 relaxation in our DFT code, with the learned potential PET-MAD choosing the steps, 22 runs (101 to 137 atoms): 30 to 269 s each on 16 vCPUs (AMD EPYC, Intel Xeon).", "r²SCAN+rVV10 single point in our DFT code, with a search for lower electronic states, 25 runs (101 to 137 atoms): 40 to 161 s each on 16 vCPUs (AMD EPYC, Intel Xeon).", "r²SCAN+rVV10 relaxation of a molecule in our DFT code, with the learned potential PET-MAD choosing the steps (49 atoms): 60 s on 16 vCPUs (AMD EPYC).", "r²SCAN+rVV10 single point of a molecule in our DFT code, with a search for lower electronic states (49 atoms): 68 s on 16 vCPUs (AMD EPYC).", "search for the step's paths with the learned potential PET-MAD and D3(BJ) (127 atoms): 5,499 s on 16 vCPUs (AMD EPYC).", "searches for saddles and their ends with a learned potential, and not DFT, 3 runs (127 atoms): 24 to 270 s each on one shared H100.", "turning groups about their bonds, with no energies: 2 s on 4 vCPUs (Intel Xeon).", "r²SCAN+rVV10 relaxation of a molecule in our DFT code, with the learned potential PET-MAD choosing the steps, 3 runs (3 to 13 atoms): 12 to 109 s each on 8 vCPUs (AMD EPYC, Intel Xeon).", "r²SCAN+rVV10 single point of a molecule in our DFT code, with a search for lower electronic states, 3 runs (3 to 13 atoms): 15 to 49 s each on 8 vCPUs (AMD EPYC, Intel Xeon).", "r²SCAN+rVV10 search for saddles and their ends in our DFT code, with the learned potential PET-MAD choosing the steps (127 atoms): 1,363 s on 16 vCPUs (Intel Xeon).", "rev-vdW-DF2 single point in our DFT code, with a search for lower electronic states, 2 runs (114 to 124 atoms): 84 to 85 s each on 16 vCPUs (AMD EPYC, Intel Xeon).", "RPBE single point in our DFT code, with a search for lower electronic states, 2 runs (114 to 124 atoms): 46 to 47 s each on 16 vCPUs (AMD EPYC).", "HSE06-D3(BJ) single point in our DFT code, with a search for lower electronic states, 2 runs (114 to 124 atoms): 14 to 19 s each on one H200.", "ωB97M-V single point in our DFT code, with a search for lower electronic states, 2 runs (114 to 124 atoms): 23 to 27 s each on one H200.", "rev-vdW-DF2 single point of a molecule in our DFT code, with a search for lower electronic states, 2 runs (3 to 13 atoms): 11 to 26 s each on 8 vCPUs (AMD EPYC).", "RPBE single point of a molecule in our DFT code, with a search for lower electronic states, 2 runs (3 to 13 atoms): 6 to 13 s each on 8 vCPUs (AMD EPYC).", "HSE06-D3(BJ) single point of a molecule in our DFT code, with a search for lower electronic states, 2 runs (3 to 13 atoms): 12 to 52 s each on 8 vCPUs (AMD EPYC, Intel Xeon).", "ωB97M-V single point of a molecule in our DFT code, with a search for lower electronic states, 2 runs (3 to 13 atoms): 34 to 76 s each on 8 vCPUs (AMD EPYC).", "rev-vdW-DF2 single points on 4 structures in our DFT code, with a search for lower electronic states (127 atoms): 281 s on 16 vCPUs (AMD EPYC).", "RPBE single points on 4 structures in our DFT code, with a search for lower electronic states (127 atoms): 164 s on 16 vCPUs (AMD EPYC).", "HSE06-D3(BJ) single points on 4 structures in our DFT code, with a search for lower electronic states (127 atoms): 91 s on one H200.", "ωB97M-V single points on 4 structures in our DFT code, with a search for lower electronic states (127 atoms): 95 s on one H200.", "r²SCAN+rVV10 force constants by finite differences in our DFT code, 5 runs (114 to 127 atoms): 486 to 1,486 s each on 16 vCPUs (AMD EPYC, Intel Xeon).", "r²SCAN+rVV10 force constants by finite differences in our DFT code, 2 runs (3 to 13 atoms): 35 to 843 s each on 8 vCPUs (AMD EPYC, Intel Xeon)."]}